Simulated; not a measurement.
{"molecule": "Al(iBu)2", "what": "The cross section and rate for the ionisation of diisobutylaluminium by electrons, with its polarisability, in the gas", "formula": "C8H18Al", "ligands": {"iBu": "isobutyl"}, "about": "Each species is calculated as one molecule in vacuum, in its lowest form found. Molecules are chosen to fill series, and some have never been made.", "series": ["The ions of Al(iBu)X, in the gas", "The ions of AlX2, in the gas", "The ions of AlH₂₋ₙ(iBu)ₙ, in the gas", "The ions of AlMe₂₋ₙ(iBu)ₙ, in the gas", "The ions of Al(iBu)ₙ, in the gas", "The ions of Al(iBu)₂₋ₙClₙ, in the gas"], "method": {"structure": "The lowest form found of the neutral, a doublet, from starts that the learned potential OrbMol-v2 proposed. It was relaxed in ωB97X-D3(BJ), in PySCF.", "cross_section": "The binary-encounter-Bethe (BEB) model of Kim and Rudd (Phys. Rev. A 50, 3954), a formula with no fitted constant, on the binding and kinetic energies of Hartree–Fock orbitals from PySCF 2.15.1. Those are in def2-TZVP. The level with the largest share (97%) of the orbital that ωB97X-D3(BJ)'s ion lacks is moved to ωB97M-V's vertical ionisation energy, as is any that lies above that, and the others keep Hartree–Fock's energies, which are often too deep. The rates depend strongly on those levels, so they're rougher than the peak. It's the total over all the ions that a collision gives, but leaves out excitation followed by autoionisation. Orbitals of like energies are listed together. Atoms beyond Ne have that basis uncontracted, and SBKJC core potentials, after Huo and Kim (Chem. Phys. Lett. 319, 576). Ionisation from those cores is left out.", "on_G₀W₀'s_levels": "The same sum, on ωB97X-D3(BJ)'s orbitals in that basis, with their binding energies from PySCF's G₀W₀ (density-fitted, by analytic continuation), and with no level moved. Each estimates a band of the photoelectron spectrum, without spin–orbit coupling, though beyond about 20 eV a real band often breaks up into satellites. Levels that DFT puts deeper than 40 eV only keep DFT's energies, and are marked so. A level's make-up is Löwdin's, in the free atoms' orbitals. Each spin has levels of its own, which only roughly stand for the ion's multiplets.", "dipole_and_polarisability": "ωB97M-V without its VV10 term, in PySCF, with all electrons in x2c-TZVPPall and diffuse functions. The polarisability is the electronic part alone, from the dipole in small static fields."}, "checks_against_measurements": ["On 13 measured peak cross sections of main-group molecules (etchants, CO2 and halides of Si, Ga, Ge and Sn), BEB on Hartree–Fock's levels is off by a mean of 1.54 Å² (20.6%), and it misses the limits that were set beforehand (20% in values, 50% in their differences, and 85% of those with the right sign). Its mean signed error is -9.8%, and its largest is 3.71 Å². Its differences between related molecules are 38% off, and 10 of the 11 that are clearly not zero have the right sign. On those 13, BEB on G₀W₀'s levels is off by 22.7%, and misses the limits too. On 7 more (alcohols, oxides of nitrogen and C2H2), which are too few to judge, the two are off by 12.5% and 20.6%, or 16.1% and 19.5% with a rough value for SiMe4.", "The rates, and the cross sections away from the peak, aren't checked.", "On 240 measured photoelectron bands up to 20 eV, of 50 small closed-shell molecules with no metal (matched in order), G₀W₀ is off by a mean of 0.24 eV (1.6%) and at most 1.0 eV, which passes the limit of 3% that was set beforehand. On 58 measured first bands of closed shells, many with heavy atoms, G₀W₀ is off by a mean of 0.15 eV (1.3%) and at most 0.5 eV, which passes the limit of 3% that was set beforehand. Radicals' aren't checked.", "On 16 measured polarisabilities (of hydrides, halides, three metallocenes and OsO4), ωB97M-V is off by a mean of 0.31 Å³ (3.6%), which passes the limit of 6% that was set beforehand, as do its trends. It had no case like this one, so this counts as unchecked."], "vertical_ionisation_energy_eV": {"ωB97M-V": 6.47, "PBE0-D3(BJ)": 6.62, "r²SCAN-D4": 6.64, "B2GP-PLYP-D3(BJ)": 6.55, "CCSD(T)": 6.61}, "Hartree–Fock_orbitals_[binding_eV,kinetic_eV,electrons]": [[7.4, 15.6, 1, "moved to the ionisation energy"], [9.6, 30.2, 1], [10.2, 31.4, 1], [11.8, 26.5, 1], [12.3, 30.1, 4], [12.5, 33.1, 4], [12.6, 29.4, 1], [13.2, 30.8, 3], [13.5, 27.9, 1], [14.2, 26.4, 4], [14.5, 26.7, 4], [15.4, 26.7, 3], [15.9, 25.5, 3], [16.2, 24.7, 2], [17.0, 24.3, 4], [20.6, 32.4, 4], [24.6, 34.2, 4], [25.2, 34.6, 4], [29.2, 34.3, 4], [305.0, 435.9, 16]], "BEB_cross_section_Å²": {"8 eV": 0.445, "10 eV": 0.994, "12 eV": 1.68, "15 eV": 3.96, "20 eV": 9.53, "30 eV": 17.5, "50 eV": 23.9, "70 eV": 25.0, "100 eV": 24.0, "200 eV": 18.7, "500 eV": 10.8, "1000 eV": 6.49}, "its_peak": {"eV": 70, "Å²": 25.0}, "BEB_rate_coefficient_for_Maxwellian_electrons_m³_per_s": {"kT = 2 eV": {"value": 1.3e-15, "with_the_methods'_highest_and_lowest_ionisation_energies": [1.2e-15, 1.3e-15]}, "kT = 3 eV": {"value": 7.1e-15, "with_the_methods'_highest_and_lowest_ionisation_energies": [6.7e-15, 7.1e-15]}, "kT = 5 eV": {"value": 3.8e-14, "with_the_methods'_highest_and_lowest_ionisation_energies": [3.7e-14, 3.8e-14]}, "kT = 10 eV": {"value": 1.8e-13, "with_the_methods'_highest_and_lowest_ionisation_energies": [1.8e-13, 1.8e-13]}}, "on_G₀W₀'s_levels": {"G₀W₀_levels_[binding_eV,kinetic_eV,electrons,make-up]": [[7.0, 16.6, 1, "50% Al 3p, 24% Al 3s"], [9.0, 31.3, 1, "76% C 2p"], [9.4, 32.1, 1, "78% C 2p"], [11.2, 27.9, 1, "61% C 2p, 22% H 1s"], [11.6, 30.3, 5, "58% C 2p, 34% H 1s"], [11.7, 34.0, 4, "73% C 2p, 24% H 1s"], [12.4, 31.3, 3, "66% C 2p, 30% H 1s"], [12.6, 28.5, 1, "61% C 2p, 33% H 1s"], [13.3, 27.0, 4, "61% C 2p, 36% H 1s"], [13.7, 27.2, 4, "60% C 2p, 38% H 1s"], [14.4, 27.3, 3, "70% C 2p, 24% H 1s"], [14.6, 25.6, 1, "69% C 2p, 22% H 1s"], [15.0, 25.6, 4, "67% C 2p, 28% H 1s"], [15.7, 24.8, 4, "68% C 2p, 25% H 1s"], [18.6, 33.0, 4, "36% C 2p, 32% H 1s"], [21.5, 35.0, 4, "48% C 2s, 28% H 1s"], [22.2, 35.5, 4, "48% C 2s, 34% H 1s"], [25.2, 35.0, 4, "64% C 2s, 21% H 1s"], [279.2, 435.5, 16, "99% C 1s", "DFT's"]], "BEB_cross_section_Å²": {"8 eV": 0.232, "10 eV": 0.804, "12 eV": 1.67, "15 eV": 4.82, "20 eV": 11.3, "30 eV": 20.3, "50 eV": 26.9, "70 eV": 27.9, "100 eV": 26.6, "200 eV": 20.5, "500 eV": 11.8, "1000 eV": 7.05}, "its_peak": {"eV": 68, "Å²": 27.9}, "BEB_rate_coefficient_for_Maxwellian_electrons_m³_per_s": {"kT = 2 eV": 1.2e-15, "kT = 3 eV": 7.5e-15, "kT = 5 eV": 4.3e-14, "kT = 10 eV": 2.1e-13}, "agreement": "Its first level, at 7.00 eV, is 8% above ωB97M-V's vertical ionisation energy. Its peak is 12% above that on Hartree–Fock's levels, and its rate at kT = 3 eV is 5% above theirs."}, "in_ωB97M-V": {"dipole_moment_D": 0.44, "mean_polarisability_Å³": 21.5}, "atoms_in_ωB97X-D3(BJ)_Å": "Al 0.000 0.000 0.000; C 0.001 2.513 -2.064; C 1.381 2.062 -1.570; C 2.394 3.207 -1.672; C 1.287 1.499 -0.139; H -0.413 3.293 -1.403; H -0.719 1.675 -2.086; H 0.045 2.925 -3.085; H 1.725 1.251 -2.238; H 3.393 2.883 -1.340; H 2.483 3.580 -2.706; H 2.087 4.053 -1.032; H 1.026 2.312 0.564; H 2.278 1.130 0.192; C -1.200 -3.123 -2.825; C -1.341 -2.041 -1.748; C -2.409 -1.019 -2.147; C -0.002 -1.343 -1.457; H -2.157 -3.641 -3.008; H -0.870 -2.679 -3.780; H -0.455 -3.880 -2.534; H -1.681 -2.534 -0.818; H -3.379 -1.499 -2.356; H -2.104 -0.470 -3.055; H -2.575 -0.276 -1.345; H 0.370 -0.854 -2.379; H 0.767 -2.096 -1.195", "run_times": ["ωB97X-D3(BJ) relaxations of a neutral species, with its vibrations, and its single points in four functionals and with spin–orbit coupling, and its ions at that structure, its Hartree–Fock orbitals and its dipole in small fields, in PySCF (27 atoms): 1,871 s on 8 vCPUs (AMD EPYC).", "ωB97X-D3(BJ) single points of a neutral and its cation, with the neutral's Hartree–Fock orbitals and G0W0 levels, in PySCF (27 atoms): 308 s on 8 vCPUs (Intel Xeon)."]}